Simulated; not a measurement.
{"formula": "HoMn2", "space_group": "Fd-3m", "property": "magnetic moments under pressure", "method": {"name": "r²SCAN, from cells of slightly less and more volume with the shape and atoms relaxed, at 0 K", "program": "our DFT code", "known_error": "In our tests of r²SCAN on three strongly magnetic metals, the net moment's fall with pressure was within 12% of the measured one in two of them, but three times too small in YFe₂, and in 29 crystals whose d ln m/d ln V was 1 or more, another meta-GGA found no magnetic order in half, and typically differed by a factor of two in the rest; none of those tests used our PAW files with 4f in the core."}, "notes": ["r²SCAN can give V, Cr or Mn moments that are too large, or that the real metal lacks, and may then make it far too soft. In one test, on ten metals in which a third or more of the atoms were of those elements and had at least 1 μB, three bulk moduli were 24 to 43% below the measured ones, and the rest within 18%.", "The remaining notes are on the crystal's structure and ground state.", "Ho is calculated as trivalent, with its 4f electrons held in the core, so their moment and levels are left out. Its PAW file is pslibrary's, regenerated with an added f projector that was set by agreement with VASP.", "r²SCAN can give a metal moments that are too large, or that the real one lacks, and can choose the wrong order.", "r²SCAN's large moments on Mn made several metals' volumes over 5% too large in our tests."], "caution": "The crystal's structure or ground state is in some doubt; see the notes after the results.", "values": {"log_moment_slope_with_log_volume": 0.69, "hydrostatic_bulk_modulus_GPa": 57.1}, "structure": {"origin_choice": 2, "cell": {"a": 7.783}, "sites": [["Ho", "8a", 0.125, 0.125, 0.125], ["Mn", "16d", 0.5, 0.5, 0.5]], "relaxed_in": "r²SCAN", "starting_structure": "a measured one from the Crystallography Open Database"}, "ground_state": {"method": "r²SCAN", "program": "our DFT code", "energy_above_hull_meV_per_atom": 0, "magnetic_order_without_4f_moments": "antiferromagnetic"}, "notes_on_the_results": {"notes": ["With 2% less and more volume (steps of 0.02 in ln V), and the shape and atoms relaxed, in the same magnetic order, the pressure changes by +1.17 and −1.11 GPa, which is a bulk modulus of 57.1 GPa.", "The integral of the spin density's size, which is 2.89 μB per atom, changes by −1.42% when squeezed and by +1.35% when stretched, so d ln m/d ln V is 0.69.", "The remaining notes are on the crystal's structure and ground state.", "Its volume ends 14% larger than in the measured structure from which it began, which is beyond the usual error.", "In its magnetic order, a distortion strains the crystal by up to 0.8% and shifts atoms by up to 0.07 Å, which is averaged out in the structure that is given."]}, "run_times": {"this_property": ["Our DFT code, r²SCAN relaxation in a fixed cell, 5 runs (12 atoms, 392 k-points, spin-polarised): from 35 s (1 step) to 60 s (3 steps) on 16 vCPUs (AMD EPYC), summing to 3.5 min."]}}